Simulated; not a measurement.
{"formula": "CdS2", "space_group": "Pa-3", "property": "point defect", "of": {"defect": "interstitial H"}, "method": {"name": "r²SCAN supercell at one k-point, searched from several starting structures in PBEsol, corrected for its size, and set against HSE06's band edges", "program": "VASP 6.6.1, with our DFT code for the band edges and the permittivity, and pydefect 0.10.1 for the correction"}, "notes": ["Charges from +1 to −1 were calculated, in a supercell of 48 atoms whose images lie 11.0 Å apart. There, at one mean-value k-point, away from Γ, VASP relaxed ten defect structures with PBEsol, and then, with r²SCAN, the best at each charge that the defect held. A relaxation stops, often at its first step in the second functional, once it is predicted to gain under 4 meV more in the first or 8 meV in the second, and that gain is counted. One that runs out of steps may have up to 50 meV left. The size correction (after Kumagai and Oba) uses a static permittivity of 13.0.", "Only the nearest neighbours are listed, so longer bonds may be left out.", "The remaining notes are on the crystal's structure and ground state.", "The gap in r²SCAN is typically 20 to 30% too narrow, by our tests."], "structure": {"cell": {"a": 6.346}, "sites": [["Cd", "4a", 0, 0, 0], ["S", "8c", 0.4054, 0.4054, 0.4054]], "relaxed_in": "r²SCAN", "starting_structure": "a calculated one from the Materials Project"}, "values": {"host_band_gap_eV": 2.2, "stable_charges": [1, -1], "transition_levels": [{"charges": "+1/-1", "above_valence_band_eV": 0.52, "below_conduction_band_eV": 1.67}], "formation_energy_with_fermi_level_at_valence_band_top_eV": {"+1": 1.02, "-1": 2.07}, "formation_energy_with_fermi_level_in_mid_gap_eV": 0.97, "growth_for_these_energies": {"favours_the_defect": "most", "chemical_potentials_from_elements_at_0_K_eV": {"H": -0.71}, "in_equilibrium_with": ["H₂ gas at 1000 K and 1 bar"]}}, "ground_state": {"method": "r²SCAN", "program": "our DFT code", "energy_above_hull_meV_per_atom": 51, "magnetic_order": "none"}, "notes_on_the_results": {"notes": ["Aligned by the mean electrostatic potential, HSE06's valence-band top lies 0.39 eV below r²SCAN's, and its conduction-band bottom 0.21 eV above r²SCAN's, whose gap is 1.59 eV with the supercell's settings. Unless it is said below, a deep level stays put while those edges move, so its depth changes by that edge's shift.", "The level (+1/−1) takes more than one electron at once (negative U), and there the charge 0 lies 0.46 eV higher by a hydrogen-like estimate.", "At a charge of +1, it has 1 S at 1.34 Å. At a charge of −1, it has 1 S at 1.34 Å.", "H is bonded at −1 as it is at +1, so it isn't a hydride there, and the two electrons are on the host.", "H₂ is taken as no richer than at 1000 K and 1 bar, and all else is at 0 K. Steam and hydrogen's other gaseous compounds are counted only as solids at 0 K, so in a crystal that hydrogen reduces easily the true formation energy is higher. With the Fermi level less than 0.13 eV below the conduction-band bottom its energy is below zero, so it would form until it had pushed the Fermi level back."], "on_the_method": {"known_error": "This sort of defect wasn't checked systematically, but donors' levels deeper than 0.1 eV were 0.4 eV from measured ones on average, and anion vacancies' 0.6 eV; formation energies were 0.5 eV off for Schottky and Frenkel pairs, nearly all in halides, and a like calculation of neutral oxygen vacancies was 0.8 eV off."}}, "run_times": {"this_property": ["Our DFT code, r²SCAN single point (12 atoms, 54 k-points): 6 s on 4 vCPUs (Intel Xeon).", "Our DFT code, HSE06 single point with band energies (12 atoms, 54 k-points, bands at 2 k-points): 40 s on 16 vCPUs (AMD EPYC).", "Our DFT code, r²SCAN single point with band energies (12 atoms, 5×5×5 k-mesh, bands at 4 k-points): 6 s on 4 vCPUs (AMD EPYC).", "Our DFT code, r²SCAN DFPT Γ-point phonons, permittivity and Born charges with their ground state (12 atoms, 54 k-points, further k-points of its own for the field's response): 17 s on 16 vCPUs (AMD EPYC).", "pydefect, finite-size charge corrections, 10 runs: 2 to 3 s each on 4 vCPUs (AMD EPYC), summing to 27 s.", "Its runs, timed or not, include those on the perfect crystal, and any on an element, but not those behind its hull of competing phases."]}}